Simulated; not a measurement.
{"formula": "LiPtH2F8", "space_group": "P-1", "property": "Bader charges", "method": {"name": "r²SCAN+rVV10, with Bader's analysis of the density", "program": "our DFT code", "known_error": "In our tests on over 100 crystals, our DFT code's and VASP's mean charges of an element differed by 0.01 e in the median, and by about 0.3 e at most, in perchlorates, where our DFT code's match a calculation with all the electrons."}, "notes": ["Sites are numbered by element in the order of the structure's list, and are given only where an element's atoms differ by 0.05 e or more.", "A Bader charge is not an oxidation state: in a salt it's usually smaller, and in an alloy it also counts how the atoms share the space.", "Our own script averages the atoms' charges, and gives any maximum of the density on a bond between two like atoms of a non-metal or metalloid to those atoms.", "The values leave out spin–orbit coupling.", "The remaining notes are on the crystal's structure and ground state.", "Without a U, the gap in r²SCAN+rVV10 of a compound with moments on an open d shell can be several times too narrow.", "The magnetic orders were compared without spin–orbit coupling, which is strong on Pt, and can change which is lowest.", "r²SCAN+rVV10 can choose the wrong magnetic order, or give one to a crystal that really has none."], "caution": "The crystal's structure or ground state is in some doubt; see the notes after the results.", "structure": {"cell": {"a": 4.498, "b": 4.806, "c": 6.087, "alpha": 81.93, "beta": 89.05, "gamma": 89.45}, "sites": [["Li", "1a", 0, 0, 0], ["Pt", "1b", 0, 0, 0.5], ["H", "2i", 0.2541, 0.4924, 0.8543], ["F", "2i", 0.2277, 0.8187, 0.7484], ["F", "2i", 0.228, 0.8603, 0.2757], ["F", "2i", 0.2429, 0.317, 0.4787], ["F", "2i", 0.2597, 0.3221, 0.9544]], "relaxed_in": "r²SCAN+rVV10", "starting_structure": "a calculated one from the Alexandria database"}, "values": {"mean_charges_e": {"Li": 0.92, "Pt": 2.3, "H": 0.76, "F": -0.59}, "charges_of_unlike_sites_e": {"F1": -0.6, "F2": -0.53, "F3": -0.47, "F4": -0.77}, "mean_basin_volumes_Å3": {"Li": 3.0, "Pt": 11.2, "H": 1.1, "F": 14.2}}, "ground_state": {"method": "r²SCAN+rVV10", "program": "our DFT code", "energy_above_hull_meV_per_atom": 27, "magnetic_order": "ferromagnetic", "kind_of_order_is_decided_in_this_method": false}, "notes_on_the_results": {"notes": ["The remaining notes are on the crystal's structure and ground state.", "The magnetic order is undecided, since the lowest states are too close to rank with confidence."]}, "run_times": {"this_property": ["Our DFT code, r²SCAN+rVV10 single point with Bader charges (12 atoms, 320 k-points, spin-polarised): 32 s on 16 vCPUs (Intel Xeon)."]}}